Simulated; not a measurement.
{"material": "amorphous Al₀.₇La₀.₃O₁.₅ on Si", "family": "amorphous insulators on silicon, germanium and other cubic channels", "design": {"channel": "Si", "host": "Al", "guest": "La", "share": 0.3, "nitrogen": 0}, "what": "one periodic stack of amorphous Al₀.₇La₀.₃O₁.₅ and Si(001), with two interfaces", "formula": "Al35La15O91Si88", "method": "A stack is periodic, with two abrupt interfaces on Si(001), and has no native oxide, interlayer, hydrogen or fixed charge. The insulator has just enough extra anions to take the electrons of the faces' cut bonds. The insulator was melted and quenched between the faces by the learned potential PET-MAD, with every mass set to 25 u, under restraints that keep the channel whole, its back bonds free of anions, the anions apart and the film unpolarised. Then r²SCAN relaxed it for up to about eight steps at one k-point, with the channel's inner planes held, and lined up the two sides by the potentials at their atoms. The insulator's edges are medians over 6 cells of the glass alone, which PET-MAD quenched and r²SCAN relaxed. They are from PBE0 with 1/ε∞ of exact exchange, in one snapshot of PET-MAD's zero-point and 300 K vibrations. The channel's edges are HSE06's at r²SCAN's lattice, with the valence edge raised as spin–orbit coupling raises r²SCAN's. The code is our DFT code, but for the channel's lattice and spin–orbit shift and the glass's ε∞, which are VASP's.", "check_against_measurements": {"summary": "This method failed its check, against internal photoemission from one group on 12 channels and photoemission from seven groups on silicon. Between channels, a change in the insulator's conduction edge over the channel's valence edge was 0.68 eV off (root mean square), where 0.5 was allowed and predicting no change gives 0.70. A change of insulator was 0.69 eV off for electrons, against 0.64, and 0.87 for holes, against 0.92. Without silica, both were about twice as far off as predicting no change. Against internal photoemission, the conduction edges of insulators other than silica lay 0.5 eV too low on silicon, on average, and 0.5 eV too high on germanium. Barriers for holes were 0.7 eV too high on average, and Al₂O₃'s and HfO₂'s on silicon 0.9 to 2.3 eV too high. Nine of the alloy channels weren't compared, SiGe among them. The channel's gap, which the barrier for electrons subtracts, is unchecked, as are the density, the permittivity and the bonds.", "properties": {}}, "caveats": ["The potential feels no long-range field, and it sets where the ions near the interface end up, and so the interface's dipole. Melting eight pairs again in r²SCAN moved their mean barriers by up to 0.7 eV, and the standard errors leave that out.", "A stack has a gap if r²SCAN gives it over 0.3 eV at its one k-point. The others are averaged in, and the mean is unsound if they are the majority.", "By our own rule, a cell is partly crystallised if its cations' strongest Bragg peak is over half a perfect crystal's. Glassy ones have 0.15 to 0.4 of it, and some lie between.", "The hybrid's gaps of these glasses can miss those of real films by about 2 eV either way. Silica's is 9.9 eV against a measured 8.9 (Afanas'ev and Stesmans, 2000)."], "why_null": "On silicon, melts by this potential put the conduction edges of Al₂O₃, AlN and ZrO₂ 0.9 to 1.7 eV below those from internal photoemission, so such melts' barriers are left null where the cations are mostly Al or mostly Zr.", "against_photoemission": "This very pair wasn't compared. In the check's AlLaO₃ on Si, the insulator's conduction edge over the channel's valence edge is within 0.1 eV of one group's measured value, and the barrier for holes is 0.36 eV above what follows from that group's gap of the insulator. This design may miss by another amount.", "this_stack": {"electron_barrier_ev": null, "hole_barrier_ev": null, "r2scan_gap_at_one_k_point_ev": 0.351}, "mean_of_all_stacks": {"electron_barrier_ev": null, "hole_barrier_ev": null, "percent_with_a_gap": 100.0}, "partly_crystallised": false, "strongest_bragg_peak_of_the_cations": 0.19, "mean_atom_of_the_channel_faces": {"bonds_to_insulator_anions": 1.875, "bonds_to_insulator_cations": 0.0, "bonds_along_the_face": 0.0, "share_with_under_four_bonds": 0.125}, "largest_force_left_ev_angstrom": 0.115, "quench_ps": 13.8, "structure_from_learned_potential": {"lattice_angstrom": [[10.88, 0.0, 0.0], [0.0, 10.88, 0.0], [0.0, 0.0, 31.839]], "sites_fractional": [["Si", 0.9795, 0.9696, 0.4313], ["Si", 0.2895, 0.2803, 0.4338], ["Si", 0.9687, 0.4808, 0.4285], ["Si", 0.2756, 0.7615, 0.4253], ["Si", 0.4772, 0.976, 0.4286], ["Si", 0.7786, 0.2556, 0.4267], ["Si", 0.4618, 0.4473, 0.4268], ["Si", 0.7623, 0.7559, 0.4248], ["Si", 0.1293, 0.375, 0.3904], ["Si", 0.3733, 0.1262, 0.3868], ["Si", 0.1254, 0.8697, 0.3858], ["Si", 0.3787, 0.6129, 0.3844], ["Si", 0.6224, 0.3591, 0.3855], ["Si", 0.8859, 0.1179, 0.3842], ["Si", 0.6213, 0.8725, 0.3847], ["Si", 0.8695, 0.6166, 0.3818], ["Si", 0.0077, 0.2505, 0.3434], ["Si", 0.2467, 0.0013, 0.3432], ["Si", 0.9992, 0.7469, 0.3421], ["Si", 0.2451, 0.4975, 0.3427], ["Si", 0.4976, 0.2428, 0.3414], ["Si", 0.7495, 0.9995, 0.3426], ["Si", 0.5001, 0.745, 0.3418], ["Si", 0.7406, 0.493, 0.3416], ["Si", 0.125, 0.125, 0.299], ["Si", 0.375, 0.375, 0.299], ["Si", 0.125, 0.625, 0.299], ["Si", 0.375, 0.875, 0.299], ["Si", 0.625, 0.125, 0.299], ["Si", 0.875, 0.375, 0.299], ["Si", 0.625, 0.625, 0.299], ["Si", 0.875, 0.875, 0.299], ["Si", 0.0, 0.0, 0.2563], ["Si", 0.25, 0.25, 0.2563], ["Si", 0.0, 0.5, 0.2563], ["Si", 0.25, 0.75, 0.2563], ["Si", 0.5, 0.0, 0.2563], ["Si", 0.75, 0.25, 0.2563], ["Si", 0.5, 0.5, 0.2563], ["Si", 0.75, 0.75, 0.2563], ["Si", 0.125, 0.375, 0.2136], ["Si", 0.375, 0.125, 0.2136], ["Si", 0.125, 0.875, 0.2136], ["Si", 0.375, 0.625, 0.2136], ["Si", 0.625, 0.375, 0.2136], ["Si", 0.875, 0.125, 0.2136], ["Si", 0.625, 0.875, 0.2136], ["Si", 0.875, 0.625, 0.2136], ["Si", 0.0, 0.25, 0.1709], ["Si", 0.25, 0.0, 0.1709], ["Si", 0.0, 0.75, 0.1709], ["Si", 0.25, 0.5, 0.1709], ["Si", 0.5, 0.25, 0.1709], ["Si", 0.75, 0.0, 0.1709], ["Si", 0.5, 0.75, 0.1709], ["Si", 0.75, 0.5, 0.1709], ["Si", 0.125, 0.125, 0.1281], ["Si", 0.375, 0.375, 0.1281], ["Si", 0.125, 0.625, 0.1281], ["Si", 0.375, 0.875, 0.1281], ["Si", 0.625, 0.125, 0.1281], ["Si", 0.875, 0.375, 0.1281], ["Si", 0.625, 0.625, 0.1281], ["Si", 0.875, 0.875, 0.1281], ["Si", 0.9929, 0.0059, 0.0844], ["Si", 0.2496, 0.2516, 0.0855], ["Si", 0.9991, 0.4996, 0.085], ["Si", 0.2506, 0.7522, 0.0843], ["Si", 0.4968, 0.0008, 0.086], ["Si", 0.7521, 0.2535, 0.083], ["Si", 0.4996, 0.5018, 0.0831], ["Si", 0.7513, 0.7529, 0.086], ["Si", 0.1238, 0.3737, 0.0418], ["Si", 0.3711, 0.124, 0.0432], ["Si", 0.122, 0.8825, 0.0441], ["Si", 0.3755, 0.6294, 0.0388], ["Si", 0.6308, 0.3826, 0.0393], ["Si", 0.8766, 0.1322, 0.0368], ["Si", 0.6326, 0.8861, 0.0443], ["Si", 0.8781, 0.6311, 0.0433], ["Si", 0.028, 0.2356, 0.9941], ["Si", 0.2258, 0.0189, 1.0], ["Si", 0.0143, 0.7466, 0.0012], ["Si", 0.2193, 0.5202, 0.9992], ["Si", 0.5105, 0.2376, 0.0034], ["Si", 0.7212, 0.0319, 0.9967], ["Si", 0.5346, 0.7438, 0.0025], ["Si", 0.7461, 0.5293, 0.9968], ["Al", 0.459, 0.4985, 0.8663], ["O", 0.8826, 0.8077, 0.8741], ["O", 0.2352, 0.4916, 0.9495], ["O", 0.3268, 0.9521, 0.6445], ["La", 0.0347, 0.1846, 0.883], ["Al", 0.3787, 0.5998, 0.7173], ["O", 0.6498, 0.9047, 0.8736], ["O", 0.7926, 0.9956, 0.8027], ["Al", 0.0935, 0.6587, 0.7497], ["O", 0.4535, 0.3371, 0.8735], ["Al", 0.3245, 0.7749, 0.65], ["O", 0.4722, 0.5898, 0.9113], ["Al", 0.5996, 0.6596, 0.7959], ["O", 0.4523, 0.2776, 0.7944], ["O", 0.1741, 0.7388, 0.6247], ["O", 0.1005, 0.9672, 0.8921], ["O", 0.3165, 0.9246, 0.7823], ["O", 0.731, 0.7691, 0.7973], ["O", 0.4994, 0.9957, 0.5764], ["O", 0.8708, 0.3697, 0.4398], ["Al", 0.4517, 0.5975, 0.5733], ["La", 0.2634, 0.7466, 0.8172], ["Al", 0.5373, 0.7943, 0.7091], ["Al", 0.4981, 0.9097, 0.8495], ["O", 0.2375, 0.2763, 0.5743], ["O", 0.8251, 0.4962, 0.6276], ["O", 0.1267, 0.1235, 0.9826], ["O", 0.3734, 0.8702, 0.4378], ["O", 0.7882, 0.6956, 0.565], ["O", 0.1836, 0.1945, 0.7741], ["O", 0.4394, 0.2844, 0.9623], ["O", 0.6081, 0.549, 0.8458], ["O", 0.6918, 0.509, 0.7746], ["O", 0.7767, 0.2269, 0.7616], ["O", 0.0222, 0.9351, 0.6692], ["Al", 0.4454, 0.0453, 0.6701], ["O", 0.2726, 0.943, 0.9585], ["O", 0.9932, 0.6528, 0.7059], ["Al", 0.729, 0.9096, 0.6769], ["O", 0.4542, 0.4262, 0.5511], ["La", 0.6251, 0.8125, 0.5881], ["O", 0.5781, 0.8987, 0.7497], ["O", 0.4067, 0.7677, 0.6006], ["O", 0.6529, 0.4343, 0.6877], ["O", 0.0333, 0.4022, 0.7714], ["O", 0.994, 0.8817, 0.5782], ["Al", 0.9882, 0.8199, 0.7054], ["O", 0.3443, 0.5471, 0.8326], ["O", 0.6956, 0.4852, 0.5333], ["O", 0.5362, 0.0218, 0.4712], ["O", 0.0866, 0.4046, 0.861], ["Al", 0.7325, 0.3754, 0.6454], ["O", 0.6093, 0.2059, 0.5336], ["O", 0.3596, 0.8922, 0.8792], ["O", 0.4956, 0.7642, 0.8245], ["O", 0.5874, 0.5911, 0.6044], ["O", 0.8097, 0.1163, 0.8734], ["Al", 0.957, 0.9764, 0.6199], ["O", 0.2815, 0.1506, 0.8998], ["O", 0.8696, 0.86, 0.4389], ["O", 0.514, 0.049, 0.8179], ["O", 0.2315, 0.9285, 0.5599], ["Al", 0.6186, 0.5972, 0.4993], ["O", 0.0587, 0.6259, 0.8025], ["O", 0.2107, 0.4615, 0.506], ["O", 0.2464, 0.2116, 0.4761], ["La", 0.315, 0.7089, 0.9348], ["O", 0.3969, 0.4318, 0.7218], ["La", 0.5798, 0.3116, 0.74], ["Al", 0.7217, 0.4442, 0.8247], ["Al", 0.7407, 0.9124, 0.7586], ["O", 0.2949, 0.5436, 0.5833], ["Al", 0.2061, 0.5791, 0.6279], ["O", 0.1181, 0.6369, 0.9906], ["O", 0.0011, 0.1195, 0.5979], ["O", 0.1419, 0.4449, 0.6437], ["Al", 0.8317, 0.1655, 0.7146], ["La", 0.3551, 0.3444, 0.6487], ["O", 0.5203, 0.682, 0.5314], ["Al", 0.0305, 0.2419, 0.7698], ["La", 0.0416, 0.2685, 0.647], ["O", 0.7432, 0.169, 0.4647], ["O", 0.8072, 0.2426, 0.6659], ["O", 0.2247, 0.2017, 0.6732], ["O", 0.8315, 0.8307, 0.7199], ["La", 0.0221, 0.5118, 0.9181], ["O", 0.0, 0.5633, 0.4687], ["O", 0.6571, 0.3346, 0.5997], ["La", 0.1454, 0.1196, 0.5342], ["Al", 0.1365, 0.5974, 0.4971], ["Al", 0.7995, 0.1625, 0.8163], ["O", 0.2483, 0.6112, 0.7506], ["O", 0.4184, 0.0795, 0.7236], ["Al", 0.7362, 0.5533, 0.5845], ["Al", 0.2901, 0.409, 0.5484], ["Al", 0.7809, 0.8695, 0.8387], ["O", 0.6634, 0.7502, 0.6761], ["O", 0.3803, 0.7848, 0.7015], ["Al", 0.2578, 0.9936, 0.9053], ["O", 0.0975, 0.8268, 0.7461], ["O", 0.5094, 0.7963, 0.9556], ["Al", 0.5282, 0.2156, 0.8391], ["Al", 0.3645, 0.9277, 0.5897], ["O", 0.2186, 0.6982, 0.4651], ["O", 0.719, 0.6973, 0.4697], ["La", 0.8894, 0.8163, 0.5184], ["O", 0.5474, 0.1336, 0.8932], ["O", 0.6366, 0.6354, 0.9895], ["O", 0.1324, 0.7092, 0.8934], ["O", 0.9716, 0.7913, 0.955], ["Al", 0.1322, 0.8029, 0.5745], ["O", 0.959, 0.194, 0.8162], ["O", 0.8005, 0.5253, 0.9489], ["O", 0.8624, 0.4827, 0.846], ["O", 0.5353, 0.5025, 0.4661], ["O", 0.5274, 0.6551, 0.7427], ["Al", 0.6889, 0.0506, 0.9017], ["Al", 0.6556, 0.0838, 0.501], ["O", 0.3321, 0.6012, 0.6627], ["La", 0.1935, 0.0348, 0.7254], ["O", 0.4956, 0.1843, 0.6488], ["Al", 0.4192, 0.2271, 0.9127], ["Al", 0.0032, 0.4809, 0.8188], ["O", 0.5693, 0.9432, 0.6641], ["Al", 0.5997, 0.3588, 0.5481], ["O", 0.7463, 0.9892, 0.9489], ["O", 0.7964, 0.9511, 0.629], ["O", 0.6791, 0.2834, 0.8299], ["La", 0.662, 0.6817, 0.9125], ["La", 0.6553, 0.1181, 0.601], ["La", 0.2748, 0.3917, 0.785], ["Al", 0.4542, 0.9935, 0.7686], ["O", 0.996, 0.2994, 0.949], ["O", 0.7467, 0.0312, 0.7147], ["O", 0.9917, 0.1705, 0.7211], ["O", 0.0203, 0.0025, 0.4785], ["O", 0.6147, 0.1363, 0.9895], ["O", 0.0883, 0.6955, 0.5375], ["Al", 0.0194, 0.8267, 0.9023], ["O", 0.7318, 0.9726, 0.5332], ["La", 0.7765, 0.5947, 0.7087]]}, "structure_after_r2scan": {"lattice_angstrom": [[10.88, 0.0, 0.0], [0.0, 10.88, 0.0], [0.0, 0.0, 31.839]], "sites_fractional": [["Si", 0.9792, 0.97, 0.4321], ["Si", 0.2886, 0.2834, 0.4354], ["Si", 0.9679, 0.4823, 0.4292], ["Si", 0.2756, 0.7647, 0.4258], ["Si", 0.479, 0.9772, 0.4288], ["Si", 0.7795, 0.2558, 0.4279], ["Si", 0.4614, 0.4484, 0.4283], ["Si", 0.7632, 0.7567, 0.426], ["Si", 0.13, 0.3757, 0.3905], ["Si", 0.3724, 0.129, 0.3875], ["Si", 0.1243, 0.8723, 0.3852], ["Si", 0.3792, 0.6127, 0.3845], ["Si", 0.6218, 0.361, 0.3856], ["Si", 0.8859, 0.1173, 0.3839], ["Si", 0.6229, 0.8726, 0.3848], ["Si", 0.8695, 0.6185, 0.3821], ["Si", 0.0076, 0.2515, 0.3441], ["Si", 0.2481, 0.0028, 0.3439], ["Si", 0.9992, 0.7475, 0.3422], ["Si", 0.2455, 0.4981, 0.3427], ["Si", 0.4979, 0.2432, 0.3417], ["Si", 0.7496, 0.9993, 0.3426], ["Si", 0.5, 0.7455, 0.3427], ["Si", 0.7415, 0.4935, 0.3425], ["Si", 0.125, 0.125, 0.299], ["Si", 0.375, 0.375, 0.299], ["Si", 0.125, 0.625, 0.299], ["Si", 0.375, 0.875, 0.299], ["Si", 0.625, 0.125, 0.299], ["Si", 0.875, 0.375, 0.299], ["Si", 0.625, 0.625, 0.299], ["Si", 0.875, 0.875, 0.299], ["Si", 0.0, 0.0, 0.2563], ["Si", 0.25, 0.25, 0.2563], ["Si", 0.0, 0.5, 0.2563], ["Si", 0.25, 0.75, 0.2563], ["Si", 0.5, 0.0, 0.2563], ["Si", 0.75, 0.25, 0.2563], ["Si", 0.5, 0.5, 0.2563], ["Si", 0.75, 0.75, 0.2563], ["Si", 0.125, 0.375, 0.2136], ["Si", 0.375, 0.125, 0.2136], ["Si", 0.125, 0.875, 0.2136], ["Si", 0.375, 0.625, 0.2136], ["Si", 0.625, 0.375, 0.2136], ["Si", 0.875, 0.125, 0.2136], ["Si", 0.625, 0.875, 0.2136], ["Si", 0.875, 0.625, 0.2136], ["Si", 0.0, 0.25, 0.1709], ["Si", 0.25, 0.0, 0.1709], ["Si", 0.0, 0.75, 0.1709], ["Si", 0.25, 0.5, 0.1709], ["Si", 0.5, 0.25, 0.1709], ["Si", 0.75, 0.0, 0.1709], ["Si", 0.5, 0.75, 0.1709], ["Si", 0.75, 0.5, 0.1709], ["Si", 0.125, 0.125, 0.1281], ["Si", 0.375, 0.375, 0.1281], ["Si", 0.125, 0.625, 0.1281], ["Si", 0.375, 0.875, 0.1281], ["Si", 0.625, 0.125, 0.1281], ["Si", 0.875, 0.375, 0.1281], ["Si", 0.625, 0.625, 0.1281], ["Si", 0.875, 0.875, 0.1281], ["Si", 0.992, 0.0071, 0.085], ["Si", 0.2485, 0.2518, 0.0856], ["Si", 0.9986, 0.5001, 0.0855], ["Si", 0.2503, 0.7518, 0.0849], ["Si", 0.4958, 0.0019, 0.0864], ["Si", 0.7504, 0.2543, 0.0832], ["Si", 0.4996, 0.5025, 0.0835], ["Si", 0.7496, 0.7538, 0.0864], ["Si", 0.1221, 0.3742, 0.0421], ["Si", 0.3697, 0.1241, 0.0435], ["Si", 0.1212, 0.8824, 0.0456], ["Si", 0.3737, 0.6291, 0.0393], ["Si", 0.6292, 0.3839, 0.0393], ["Si", 0.8744, 0.132, 0.0374], ["Si", 0.6296, 0.886, 0.0448], ["Si", 0.8772, 0.632, 0.0444], ["Si", 0.0259, 0.2354, 0.995], ["Si", 0.2238, 0.0178, 0.0012], ["Si", 0.0129, 0.7477, 0.0028], ["Si", 0.2166, 0.5223, 0.9999], ["Si", 0.5078, 0.239, 0.0039], ["Si", 0.7176, 0.0318, 0.9978], ["Si", 0.5305, 0.7446, 0.003], ["Si", 0.7445, 0.5329, 0.998], ["Al", 0.4528, 0.4982, 0.8685], ["O", 0.8707, 0.8088, 0.877], ["O", 0.2318, 0.493, 0.9502], ["O", 0.326, 0.9533, 0.6452], ["La", 0.0234, 0.1818, 0.8824], ["Al", 0.3647, 0.5917, 0.7182], ["O", 0.6411, 0.9067, 0.8753], ["O", 0.7852, 0.9979, 0.8035], ["Al", 0.0841, 0.6553, 0.7516], ["O", 0.4425, 0.3363, 0.8736], ["Al", 0.3217, 0.7744, 0.6508], ["O", 0.4725, 0.586, 0.9139], ["Al", 0.5955, 0.6585, 0.7992], ["O", 0.4507, 0.2798, 0.7941], ["O", 0.1721, 0.7424, 0.6241], ["O", 0.0913, 0.9674, 0.8939], ["O", 0.3083, 0.9273, 0.7828], ["O", 0.7219, 0.7742, 0.7995], ["O", 0.497, 0.9996, 0.5755], ["O", 0.8708, 0.3706, 0.4403], ["Al", 0.4524, 0.5989, 0.5737], ["La", 0.2547, 0.7491, 0.8172], ["Al", 0.5247, 0.7802, 0.7166], ["Al", 0.4902, 0.9107, 0.8509], ["O", 0.242, 0.2793, 0.5724], ["O", 0.8184, 0.4887, 0.629], ["O", 0.1245, 0.123, 0.9851], ["O", 0.3751, 0.8715, 0.4374], ["O", 0.7911, 0.697, 0.5671], ["O", 0.1724, 0.1971, 0.7751], ["O", 0.4353, 0.2841, 0.9629], ["O", 0.6, 0.5466, 0.8468], ["O", 0.7003, 0.5252, 0.7777], ["O", 0.75, 0.2263, 0.7631], ["O", 0.0222, 0.9335, 0.6716], ["Al", 0.4444, 0.0456, 0.6702], ["O", 0.2672, 0.9421, 0.9594], ["O", 0.9855, 0.6498, 0.7076], ["Al", 0.7188, 0.9094, 0.6782], ["O", 0.4552, 0.4312, 0.5497], ["La", 0.6236, 0.8154, 0.5889], ["O", 0.5687, 0.8977, 0.7511], ["O", 0.4061, 0.7689, 0.6016], ["O", 0.6385, 0.4394, 0.6899], ["O", 0.0237, 0.4075, 0.7715], ["O", 0.9972, 0.8933, 0.5786], ["Al", 0.9822, 0.8173, 0.707], ["O", 0.3328, 0.5506, 0.8377], ["O", 0.6972, 0.4855, 0.5348], ["O", 0.5391, 0.0239, 0.471], ["O", 0.0821, 0.4018, 0.8602], ["Al", 0.7141, 0.3786, 0.6473], ["O", 0.6119, 0.2079, 0.534], ["O", 0.35, 0.8928, 0.8798], ["O", 0.4893, 0.7639, 0.827], ["O", 0.5876, 0.5935, 0.6052], ["O", 0.8036, 0.1123, 0.8743], ["Al", 0.9557, 0.978, 0.6227], ["O", 0.2735, 0.1503, 0.9013], ["O", 0.87, 0.8611, 0.4394], ["O", 0.5063, 0.0502, 0.8189], ["O", 0.2326, 0.9321, 0.5603], ["Al", 0.6204, 0.5976, 0.5005], ["O", 0.0512, 0.6277, 0.8049], ["O", 0.2135, 0.4689, 0.5047], ["O", 0.2446, 0.2157, 0.4776], ["La", 0.311, 0.7073, 0.9327], ["O", 0.3794, 0.4255, 0.7218], ["La", 0.5511, 0.2889, 0.7319], ["Al", 0.7175, 0.4449, 0.8257], ["Al", 0.7336, 0.9103, 0.7601], ["O", 0.2955, 0.5439, 0.5836], ["Al", 0.199, 0.5817, 0.6264], ["O", 0.1168, 0.6395, 0.9917], ["O", 0.9886, 0.1271, 0.603], ["O", 0.1278, 0.4484, 0.6395], ["Al", 0.8141, 0.1658, 0.7175], ["La", 0.3332, 0.341, 0.6456], ["O", 0.5217, 0.6834, 0.5319], ["Al", 0.0209, 0.2473, 0.7705], ["La", 0.0153, 0.2808, 0.6509], ["O", 0.7481, 0.1686, 0.4661], ["O", 0.7838, 0.2433, 0.6691], ["O", 0.2024, 0.2051, 0.6734], ["O", 0.8255, 0.8287, 0.7211], ["La", 0.0186, 0.5098, 0.9173], ["O", 0.9992, 0.5648, 0.4693], ["O", 0.643, 0.3341, 0.6014], ["La", 0.1419, 0.1233, 0.5365], ["Al", 0.1351, 0.6032, 0.4974], ["Al", 0.7865, 0.1647, 0.8171], ["O", 0.2389, 0.6077, 0.7528], ["O", 0.4143, 0.0782, 0.7239], ["Al", 0.737, 0.5551, 0.5858], ["Al", 0.2925, 0.4135, 0.5466], ["Al", 0.7737, 0.8748, 0.8406], ["O", 0.6453, 0.7558, 0.6809], ["O", 0.3732, 0.7825, 0.7026], ["Al", 0.2491, 0.9938, 0.9064], ["O", 0.0905, 0.8236, 0.748], ["O", 0.5038, 0.797, 0.9563], ["Al", 0.5234, 0.2187, 0.8396], ["Al", 0.3652, 0.9292, 0.5902], ["O", 0.2164, 0.7052, 0.4657], ["O", 0.7202, 0.6978, 0.4707], ["La", 0.8882, 0.8208, 0.5201], ["O", 0.541, 0.135, 0.8944], ["O", 0.6361, 0.6393, 0.9908], ["O", 0.1202, 0.7087, 0.8956], ["O", 0.9665, 0.7973, 0.9578], ["Al", 0.1318, 0.8088, 0.5746], ["O", 0.9443, 0.2025, 0.8162], ["O", 0.7995, 0.5287, 0.9503], ["O", 0.8572, 0.4838, 0.849], ["O", 0.537, 0.5022, 0.4672], ["O", 0.5097, 0.6456, 0.748], ["Al", 0.6814, 0.0511, 0.9031], ["Al", 0.6563, 0.085, 0.5021], ["O", 0.3204, 0.5998, 0.6635], ["La", 0.183, 0.0375, 0.7253], ["O", 0.4868, 0.1939, 0.654], ["Al", 0.4117, 0.2268, 0.9133], ["Al", 0.9948, 0.4823, 0.8198], ["O", 0.575, 0.9624, 0.6572], ["Al", 0.5985, 0.3597, 0.5488], ["O", 0.7408, 0.9887, 0.9501], ["O", 0.7979, 0.9442, 0.6312], ["O", 0.6752, 0.2865, 0.8346], ["La", 0.6593, 0.6829, 0.9128], ["La", 0.6542, 0.1182, 0.6033], ["La", 0.2692, 0.3919, 0.7888], ["Al", 0.4463, 0.9944, 0.7699], ["O", 0.9931, 0.2958, 0.9494], ["O", 0.7371, 0.0278, 0.7168], ["O", 0.9738, 0.1761, 0.7231], ["O", 0.0207, 0.0042, 0.479], ["O", 0.6126, 0.1376, 0.991], ["O", 0.0864, 0.7006, 0.538], ["Al", 0.0094, 0.8276, 0.9044], ["O", 0.7319, 0.9732, 0.5341], ["La", 0.7678, 0.595, 0.7118]]}, "definitions": "The barrier for holes is the channel's valence edge less the insulator's, and that for electrons is the insulator's conduction edge less the channel's. By our own rule, the glass's valence edge passes over one filled level for every 20 anions, which in oxides usually puts it 0.2 to 0.7 eV under the highest, and with nitrogen can put it further. Its conduction edge passes over up to as many empty levels that are spread over fewer than ten atoms.", "run_times": ["r²SCAN and HSE06 on the channel's crystal in our DFT code (8 atoms): 26 s on 16 vCPUs (Intel Xeon).", "melt, quench and vibrations of the glass with PET-MAD, 6 runs (110 atoms): 1,191 to 2,491 s each on 4 vCPUs (AMD EPYC, Intel Xeon).", "r²SCAN relaxation of the glass in our DFT code, 6 runs (110 atoms): 117 to 290 s each on 16 vCPUs (AMD EPYC).", "levels of the glass in our DFT code, once with HSE06 and twice with dielectric-dependent PBE0, 6 runs (110 atoms): 220 to 383 s each on 16 vCPUs (AMD EPYC, Intel Xeon).", "melt and quench of the insulator on the channel with PET-MAD, 10 runs (229 atoms): 873 to 1,514 s each on 16 vCPUs (AMD EPYC, Intel Xeon).", "r²SCAN relaxation of the stack in our DFT code, 10 runs (229 atoms): 102 to 176 s each on 16 vCPUs (AMD EPYC, Intel Xeon)."]}